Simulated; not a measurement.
{"formula": "Ca2SiSe4", "space_group": "Pnma", "property": "point defect", "of": {"defect": "Br on Se's site", "site": ["Se", "4c", 0.4085, 0.25, 0.2464]}, "method": {"name": "r²SCAN+rVV10 supercell at one k-point, searched from several starting structures in PBEsol, corrected for its size, and set against HSE06's band edges", "program": "VASP 6.6.1, with our DFT code for the band edges and the permittivity, and pydefect 0.10.1 for the correction"}, "notes": ["The remaining notes are on the crystal's structure and ground state.", "The gap in r²SCAN+rVV10 is typically 20 to 30% too narrow, by our tests."], "caution": "Some of these results are doubtful; see the notes after them.", "values": {"host_band_gap_eV": 3.46, "stable_charges": [1, 0, -1], "transition_levels": [{"charges": "+1/0", "above_valence_band_eV": 2.26, "below_conduction_band_eV": 1.19}, {"charges": "0/-1", "above_valence_band_eV": 2.72, "below_conduction_band_eV": 0.73}], "formation_energy_with_fermi_level_at_valence_band_top_eV": {"+1": -0.64, "0": 1.62, "-1": 4.34}, "formation_energy_with_fermi_level_in_mid_gap_eV": 1.08, "growth_for_these_energies": {"favours_the_defect": "most", "chemical_potentials_from_elements_at_0_K_eV": {"Br": -1.49, "Se": -0.76}, "in_equilibrium_with": ["the phases into which the crystal would decompose, in its place", "elemental Si", "solid CaSe from the Materials Project", "solid SiSe₂ (structure by analogy)", "solid Ca₂SeBr₂ from Alexandria"]}, "unpaired_electrons": {"+1": 0, "0": 1, "-1": 0}, "capture_of_a_carrier": {"charge_before": 0, "captures": "hole", "zero_phonon_line_eV": 2.26, "relaxation_energy_eV": 0.85, "mean_phonon_energy_meV": 21, "huang_rhys_factor": 41.5, "classical_barrier_to_nonradiative_capture_eV": 0.58, "emission_peak_if_radiative_eV": 1.41, "emission_width_at_300_K_eV": 0.51}}, "structure": {"cell": {"a": 14.038, "b": 8.527, "c": 6.521}, "sites": [["Ca", "4a", 0, 0, 0], ["Ca", "4c", 0.2275, 0.25, 0.4767], ["Si", "4c", 0.4074, 0.25, 0.9005], ["Se", "4c", 0.0586, 0.25, 0.7297], ["Se", "4c", 0.4085, 0.25, 0.2464], ["Se", "8d", 0.1702, 0.5399, 0.2606]], "relaxed_in": "r²SCAN+rVV10", "starting_structure": "a calculated one from the Materials Project"}, "ground_state": {"method": "r²SCAN+rVV10", "program": "our DFT code", "energy_above_hull_meV_per_atom": 8, "magnetic_order": "none"}, "notes_on_the_results": {"notes": ["Charges from +1 to −1 were calculated, in a supercell of 56 atoms whose images lie 10.7 Å apart. There, at one mean-value k-point, away from Γ, VASP relaxed twelve defect structures with PBEsol, and then, with r²SCAN+rVV10, the best at each charge that the defect held. A relaxation stops, often at its first step in the second functional, once it is predicted to gain under 4 meV more in the first or 8 meV in the second, and that gain is counted. One that runs out of steps may have up to 50 meV left. The size correction (after Kumagai and Oba) uses a static permittivity of 7.8 to 8.6 by axis. Of three sites it is on the one that is lowest at a charge of +1, by 0.00 and 0.05 eV in PBEsol. Its other charges were started only there, and on another site its levels may differ.", "Aligned by the mean electrostatic potential, HSE06's valence-band top lies 0.34 eV below r²SCAN+rVV10's, and its conduction-band bottom 0.28 eV above r²SCAN+rVV10's, whose gap is 2.84 eV with the supercell's settings. Unless it is said below, a deep level stays put while those edges move, so its depth changes by that edge's shift.", "At a charge of +1, it has 1 Si at 2.38 Å and 3 Ca at 3.13 to 3.23 Å, where Se had 1 Si at 2.26 Å and 3 Ca at 2.95 to 2.99 Å. At a charge of 0, with one unpaired electron and 44% of the atoms' spin on one Si, it has 1 Si at 2.83 Å and 3 Ca at 2.92 Å, where Se had 1 Si at 2.26 Å and 3 Ca at 2.95 to 2.99 Å, and lies 0.3 Å off the site. At a charge of −1, it has 3 Ca at 2.82 to 2.85 Å and 1 Si at 3.01 Å, where Se had 1 Si at 2.26 Å and 3 Ca at 2.95 to 2.99 Å, and lies 0.6 Å off the site.", "These energies put the crystal 8 meV per atom above its competing phases of other formulas, which is within the functional's error, so it is taken as level with them, which narrows the chemical potentials' range or fixes them.", "At a charge of 0 the defect can capture a hole from the valence-band top, which frees 2.26 eV. The atoms then move, by 5.4 amu^½ Å in mass-weighted distance, and give 0.85 eV to phonons, so the emission peaks at 1.41 eV. Of that relaxation, 0.13 eV is the correction for the cell's size, mostly for the ions' polarisation beyond it. The motion and its forces are only those within the cell. By the forces that set off that motion, the phonons' mean energy is 21 meV, and so the Huang–Rhys factor is 41. That makes the band 0.31 eV wide at half its height in the cold, and 0.51 eV at 300 K. The two states' parabolas cross 0.58 eV up, which is the classical barrier to capture without light. Any error in HSE06's gap passes into these energies. Stiff modes rule the phonons' mean energy, so the Huang–Rhys factor is a lower bound. In our tests in GaN, this method's emission peaks were 0.15 to 0.9 eV too low.", "Br₂ is taken as no richer than at 1000 K and 1 bar, and all else is at 0 K. With the Fermi level less than 0.64 eV above the valence-band top its energy is below zero, so it would form until it had pushed the Fermi level back.", "Only the nearest neighbours are listed, so longer bonds may be left out. HSE06 often makes so wide a gap too narrow, by a few tenths of an eV or, in the widest, by over 2 eV, so levels may lie further from one edge or both than is given, and one just inside the true gap may be missed. The edges' error also passes into the formation energies of charged states, and of those with a shallow or localised carrier.", "The remaining notes are on the crystal's structure and ground state.", "Learned potentials relaxed some other structures of this formula and put them higher, and DFT didn't calculate them, so one may still be lower."], "on_the_method": {"known_error": "Twenty donors' levels were 0.15 eV from measured ones on average, but the seven deeper than 0.1 eV were 0.4 off and the worst 1.4; formation energies were 0.5 eV off for Schottky and Frenkel pairs, nearly all in halides, and a like calculation of neutral oxygen vacancies was 0.8 eV off."}}, "run_times": {"this_property": ["Our DFT code, r²SCAN single point (28 atoms, 12 k-points): 21 s on 4 vCPUs (AMD EPYC).", "Our DFT code, r²SCAN single point (28 atoms, 48 k-points): 18 s on 16 vCPUs (AMD EPYC).", "Our DFT code, r²SCAN single point with band energies, 3 runs (28 atoms, 12 k-points): from 12 s (bands at 12 k-points) to 42 s (bands at 80 k-points) on 16 vCPUs (AMD EPYC), summing to 78 s.", "Our DFT code, HSE06 single point with band energies (28 atoms, 18 k-points, bands at 3 k-points): 4.7 min on 32 vCPUs (AMD EPYC).", "Our DFT code, r²SCAN single point with band energies (28 atoms, 30 k-points, bands at 4 k-points): 15 s on 16 vCPUs (AMD EPYC).", "Our DFT code, r²SCAN DFPT Γ-point phonons, permittivity and Born charges with their ground state (28 atoms, 24 k-points, further k-points of its own for the field's response): 3.1 min on 16 vCPUs (AMD EPYC).", "pydefect, finite-size charge corrections, 13 runs: 3 s each on 4 vCPUs (AMD EPYC), summing to 39 s.", "Its runs, timed or not, include those on the perfect crystal, and any on an element, but not those behind its hull of competing phases."]}}